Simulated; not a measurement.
{"formula": "Cs2HgF4", "space_group": "I4/mmm", "property": "Seebeck coefficient against doping and temperature", "of": {"carriers": "electrons"}, "method": {"name": "Boltzmann equation at a constant relaxation time, on r²SCAN's bands with spin–orbit coupling", "program": "The DFT code and BoltzTraP2 26.3.1", "known_error": "In our only tests with gaps over 1 eV in r²SCAN, on three oxides and TiCoSb, whose gaps reach 2.2 eV, it fell short of all 14 measured coefficients, typically by a third."}, "notes": ["BoltzTraP2 interpolated the bands from 178 k-points that symmetry leaves distinct, and misses further points near the edges by about 1 meV.", "Each mass is that of one parabolic band with as many electrons and the same conductivity or Seebeck coefficient.", "The values without an axis are for grains of all orientations side by side.", "While one sign of carrier conducts, the coefficient depends on how the relaxation time changes with energy, and not on its length. The second set of values has scattering in proportion to the density of states, which in doped crystals missed measurements by more, nearly always falling short, and sometimes had the wrong sign.", "The highest power factor is sought among the dopings of 10¹⁷ to 10²¹ per cm³ that give the coefficient the carriers' own sign, and leave the Fermi level within 0.5 eV of the gap.", "Doping only moves the Fermi level in the static crystal's bands, which is crude at 10²¹ per cm³. Phonon drag and polarons are left out, and whether the crystal can be so doped or so heated isn't calculated.", "The remaining notes are on the crystal's structure and ground state.", "The gap of a halide in r²SCAN is typically 25 to 35% too narrow, by our tests.", "With spin–orbit coupling a gap in r²SCAN is usually too narrow, so it needn't be nearer the real one than the gap without."], "structure": {"cell": {"a": 4.646, "c": 14.506}, "sites": [["Cs", "4e", 0, 0, 0.3569], ["Hg", "2a", 0, 0, 0], ["F", "4c", 0, 0.5, 0], ["F", "4e", 0, 0, 0.1545]], "relaxed_in": "r²SCAN", "starting_structure": "a calculated one from the Materials Project"}, "values": {"net_doping_per_cm3": [1e+18, 1e+19, 1e+20, 1e+21], "seebeck_coefficient_microvolt_per_K": {"300 K": [-435, -242, -86, -23], "600 K": [-528, -331, -152, -45], "900 K": [-584, -387, -200, -65]}, "seebeck_coefficient_with_scattering_by_density_of_states_microvolt_per_K": {"300 K": [-384, -195, -55, -20], "600 K": [-473, -278, -104, -32], "900 K": [-526, -329, -144, -46]}, "seebeck_coefficient_by_axis_microvolt_per_K": {"a": {"300 K": [-437, -244, -89, -27], "600 K": [-533, -337, -158, -51], "900 K": [-593, -396, -209, -72]}, "c": {"300 K": [-429, -236, -78, 7], "600 K": [-512, -316, -132, 6], "900 K": [-556, -358, -166, -1]}}, "conductivity_over_relaxation_time_1e18_per_ohm_m_s": {"300 K": [0.043, 0.43, 4.1, 31], "600 K": [0.041, 0.41, 4.0, 31], "900 K": [0.039, 0.39, 3.8, 30]}, "conductivity_over_relaxation_time_by_axis_1e18_per_ohm_m_s": {"a": {"300 K": [0.047, 0.47, 4.6, 41], "600 K": [0.046, 0.46, 4.5, 41], "900 K": [0.045, 0.45, 4.4, 41]}, "c": {"300 K": [0.037, 0.36, 3.2, 9.8], "600 K": [0.033, 0.32, 2.9, 9.6], "900 K": [0.028, 0.28, 2.5, 9.2]}}, "fermi_level_above_the_conduction_band_bottom_eV": {"300 K": [-0.06, 0.0, 0.11, 0.46], "600 K": [-0.19, -0.06, 0.09, 0.45], "900 K": [-0.33, -0.15, 0.06, 0.45]}, "conductivity_mass_in_electron_masses": {"300 K": [0.65, 0.65, 0.68, 0.91], "600 K": [0.68, 0.68, 0.71, 0.92], "900 K": [0.72, 0.72, 0.74, 0.93]}, "seebeck_mass_in_electron_masses": {"300 K": [0.63, 0.64, 0.65, 0.78], "600 K": [0.65, 0.65, 0.67, 0.76], "900 K": [0.67, 0.67, 0.69, 0.74]}, "highest_power_factor_over_relaxation_time_1e10_W_per_m_K2_s": {"300 K": 3.3, "600 K": 9.3, "900 K": 17}, "doping_at_that_power_factor_per_cm3": {"300 K": 4e+19, "600 K": 1e+20, "900 K": 3e+20}, "seebeck_coefficient_at_that_power_factor_microvolt_per_K": {"300 K": -132, "600 K": -132, "900 K": -132}, "gap_of_these_bands_eV": 2.48}, "ground_state": {"method": "r²SCAN", "program": "dft", "energy_above_hull_meV_per_atom": 0, "magnetic_order": "none"}, "notes_on_the_results": {"notes": ["The bands have a gap of 2.48 eV, against a gap of 2.59 eV without spin–orbit coupling.", "Within 0.3 eV of their bottom, the conduction bands have minima at Γ (one valley)."]}, "run_times": {"this_property": ["r²SCAN+SOC single point with band energies, 3 runs (7 atoms, 75 k-points): from 7 s (bands at 30 k-points) to 18 s (bands at 136 k-points) on 16 vCPUs (AMD EPYC), summing to 33 s.", "BoltzTraP2, band interpolation and Boltzmann transport (7 atoms, 3 bands, 178 irreducible k-points): 4 s on 4 vCPUs (Intel Xeon).", "BoltzTraP2, band interpolation and search for valleys (7 atoms, 3 bands, 178 irreducible k-points): 3 s on 4 vCPUs (Intel Xeon).", "Together these used 9.3 vCPU-minutes."]}}